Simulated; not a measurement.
{"formula": "Nd2Co3Ge5", "space_group": "Ibam", "property": "magnetic ground state among collinear orders", "method": {"name": "r²SCAN", "program": "our DFT code", "known_error": "On metals of V to Ni other than oxides and halides in our tests, it told rightly whether a magnet has a net moment or is an antiferromagnet in 82 of 96, made strong magnets' net moments 14% too large on average, and gave moments to 13 of 22 that have no magnetic order. Its competing phases and elements may have used any of our builds. Put on one zero, their energies agreed within 0.13 meV per atom in nine of ten, but about one magnetic run in fifty ended in another state."}, "notes": ["The moments are spins alone, and a site's is that within a sphere whose radius is about 0.4 of its atom's shortest bond.", "A label such as Co1 counts that element's sites, in the structure's order.", "Moments that are too large can reverse the polarisation's sign, as they do in iron.", "Nd is calculated as trivalent, with its 4f electrons held in the core, so their moment and levels are left out. Its PAW file is pslibrary's, regenerated with an added f projector that was set by agreement with VASP.", "r²SCAN puts the magnetic metals Cr, Fe and Co too low in energy beside many of their compounds, so one that has been made can seem unstable, most of all where that element is among its competing phases.", "In our tests r²SCAN made most magnetic metals' net moments too large, a few by over half. A weak moment can be several times too large, and even a large one may not be real."], "caution": "Some of these results are doubtful; see the notes after them.", "structure": {"cell": {"a": 9.72, "b": 11.806, "c": 5.888}, "sites": [["Nd", "8j", 0.2383, 0.367, 0], ["Co", "4a", 0, 0, 0.25], ["Co", "8j", 0.1074, 0.6362, 0], ["Ge", "4b", 0.5, 0, 0.25], ["Ge", "8g", 0, 0.2355, 0.25], ["Ge", "8j", 0.1573, 0.0987, 0]], "relaxed_in": "r²SCAN", "starting_structure": "a calculated one from the Materials Project"}, "values": {"magnetic_order_without_4f_moments": "ferromagnetic", "kind_of_order_is_decided_in_this_method": false, "net_moment_without_4f_moments_μB_per_formula_unit": 0.91, "magnetisation_without_4f_moments_T": 0.063, "site_moments_without_4f_moments_μB": {"Co1": 1.09}, "spin_polarisation_at_fermi_level_percent_without_4f_moments": -12, "list_of_orders": [{"order": "parallel spins", "energy_meV_per_magnetic_atom": 0}, {"order": "spins opposed in none of the Co1–Co1 pairs at 2.94 Å and half at 7.65 Å", "energy_meV_per_magnetic_atom": 1.3}, {"order": "spins opposed in none of the Co1–Co1 pairs at 2.94 Å and 3/4 at 7.65 Å", "energy_meV_per_magnetic_atom": 8.7}, {"order": "spins opposed in none of the Co1–Co1 pairs at 2.94 Å and all at 7.65 Å", "energy_meV_per_magnetic_atom": 17.9}, {"order": "spins opposed in all of the Co1–Co1 pairs at 2.94 Å and none at 7.65 Å", "energy_meV_per_magnetic_atom": 52}]}, "ground_state": {"method": "r²SCAN", "program": "our DFT code", "energy_above_hull_meV_per_atom": 5}, "notes_on_the_results": {"notes": ["By their coarse meshes of k-points, the list's energies can be several meV off.", "The polarisation is averaged over about 0.1 eV, and is negative since it favours the minority spin.", "The crystal's relaxation began in space group C2/c with 20 atoms in the primitive cell, and ended within 0.03 Å of the higher symmetry of space group Ibam.", "The magnetic order is undecided, since the lowest states are too close to rank with confidence. One of them has opposed spins and no net moment, and the values are for another.", "This is the lowest state found from nine collinear starts. The list's distances and energies, per magnetic atom, are from rougher runs with fewer k-points, on the structure relaxed from parallel spins. With the two compared states relaxed and with the full k-points, the best other state lies 1.3 meV per magnetic atom higher. The list leaves out further states, from +32 up. The atoms that count as magnetic here are 1/3 of the Co."]}}